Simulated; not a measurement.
{"formula": "CsZnPO4", "space_group": "Pnma", "property": "band gap under pressure", "method": {"name": "r²SCAN, from cells of slightly less and more volume with the shape and atoms relaxed, at 0 K", "program": "dft", "known_error": "In our tests of r²SCAN on nine mostly stiff crystals without moments, the gap's dE/d ln V was on average 1.0 eV from the measured one and its dE/dP 7 meV per GPa, though a soft crystal's error per GPa can be many times that."}, "notes": ["The remaining notes are on the crystal's structure and ground state.", "The gap in r²SCAN is typically 20 to 30% too narrow, by our tests."], "caution": "Some of these results are doubtful; see the notes after them.", "structure": {"cell": {"a": 8.806, "b": 5.523, "c": 9.723}, "sites": [["Cs", "4c", 0.0046, 0.25, 0.2084], ["Zn", "4c", 0.3231, 0.25, 0.9175], ["P", "4c", 0.2129, 0.25, 0.5775], ["O", "4c", 0.0398, 0.25, 0.5782], ["O", "4c", 0.2764, 0.25, 0.7238], ["O", "8d", 0.2257, 0.5245, 1.0015]], "relaxed_in": "r²SCAN", "starting_structure": "a calculated one from the Materials Project"}, "values": {"gap_slope_with_pressure_meV_per_GPa": null, "gap_slope_with_log_volume_eV": null, "least_direct_gap_slope_with_log_volume_eV": null, "hydrostatic_bulk_modulus_GPa": null}, "ground_state": {"method": "r²SCAN", "program": "dft", "energy_above_hull_meV_per_atom": 15, "band_gap_eV": 4.78, "magnetic_order": "none"}, "notes_on_the_results": {"notes": ["Under pressure the cell's shape doesn't follow smoothly, so the numbers that follow may be far off, and don't count as results. With 2% less and more volume (steps of 0.02 in ln V), and the shape and atoms relaxed, the pressure changes by +0.72 and −0.47 GPa, which is a bulk modulus of 29.8 GPa. Each 1% of volume changes a by 0.60%, b by −0.06% and c by 0.46%. The r²SCAN gap changes by +76 meV when squeezed and by −97 meV when stretched. Those make no single slope. The squeezed side alone gives a dE/d ln V of −3.78 eV and the stretched side −4.83, and neither counts as a result. The least direct gap changes by +80 meV when squeezed and by −101 meV when stretched. Those make no single slope. The squeezed side alone gives a dE/d ln V of −4.01 eV and the stretched side −5.03, and neither counts as a result.", "A small strain leads to a lower energy, so the structure may be unstable, and these results are for it with its symmetry kept.", "The remaining notes are on the crystal's structure and ground state.", "The crystal lies 15 meV per atom above another structure of this formula, one from the Materials Project in space group P2_1/c."]}, "run_times": {"this_property": ["r²SCAN relaxation in a fixed cell, 8 runs (28 atoms, 90 k-points): from 23 s (7 steps) to 1.9 min (8 steps) on 16 vCPUs, summing to 9.0 min.", "r²SCAN single point with band energies, 3 runs (28 atoms, 24 k-points, bands at 54 k-points): 23 to 50 s each on 16 vCPUs (Intel Xeon), summing to 1.7 min.", "Together these used 2.9 vCPU-hours."]}}